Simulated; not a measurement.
{"formula": "Ag2SeS", "space_group": "Cm", "property": "electric field gradients and quadrupole couplings", "method": {"name": "r²SCAN", "program": "dft", "known_error": "In our tests on 74 crystals, 83 quadrupole couplings of various elements lay typically 10% from the measured ones, and within 25% four times in five, though small ones can be far off."}, "notes": ["The gradients are for atoms at rest. Vzz is the tensor's principal value of largest size. A coupling is the size of eQVzz/h, for the isotope's tabulated quadrupole moment Q (Stone, IAEA, INDC(NDS)-0833, 2021). A site's number counts its element's sites in the structure's order."], "caution": "Some of these results are doubtful; see the notes after them.", "values": {"sites": {"Ag1": {"Vzz_1e21_V_per_m2": -10.2, "asymmetry": 0.09}, "Ag2": {"Vzz_1e21_V_per_m2": 5.38, "asymmetry": 0.47}, "Se": {"Vzz_1e21_V_per_m2": -14.2, "asymmetry": 0.48}, "S": {"Vzz_1e21_V_per_m2": -4.99, "asymmetry": 0.47, "Vzz_axis": "at 16° to its shortest bond (to Ag)", "isotope": "33S", "quadrupole_coupling_size_MHz": 8.38, "highest_NQR_line_MHz": 4.34}}}, "structure": {"cell": {"a": 7.251, "b": 3.707, "c": 6.718, "beta": 113.39}, "sites": [["Ag", "2a", 0, 0, 0], ["Ag", "2a", 0.4855, 0, 0.4767], ["Se", "2a", 0.1788, 0, 0.7372], ["S", "2a", 0.8111, 0, 0.2339]], "relaxed_in": "r²SCAN", "starting_structure": "a calculated one from the Open Quantum Materials Database"}, "ground_state": {"method": "r²SCAN", "program": "dft", "energy_above_hull_meV_per_atom": 55, "magnetic_order": "none"}, "notes_on_the_results": {"notes": ["By Löwdin's projections, S's p orbital along the axis of Vzz holds 1.68 electrons, and the two across it 1.55 each on average. These counts move charge from anions to cations, so they compare only between sites with like neighbours, and to about 0.03 electron. In our tests an imbalance of under 0.2 electron followed the gradient poorly.", "At Ag1, Ag2 and Se, a coarser mesh of k-points may change the gradient by up to a quarter, or by 0.04 × 10²¹ V/m² where it is small."]}, "run_times": {"this_property": ["r²SCAN single point with electric field gradients, 2 runs (4 atoms): 28 s (5,184 k-points) and 62 s (13,500 k-points) on 16 vCPUs (AMD EPYC).", "r²SCAN single point (4 atoms, 2,592 k-points): 17 s on 16 vCPUs (AMD EPYC).", "Together these used 29 vCPU-minutes."]}}